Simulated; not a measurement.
{"formula": "Sm2CuO4", "space_group": "I4/mmm", "property": "lattice thermal conductivity", "of": {"temperature_K": 300}, "method": {"name": "harmonic phonons by finite displacements in r²SCAN", "program": "Our DFT code for the forces and phonopy 4.13 for the interpolation, with our own scripts for the force constants and sums", "known_error": "In our tests of r²SCAN, 11 of 136 crystals with a measured structure had an imaginary mode, and in 7 crystals whose lowest mode was at 20i to 73i cm⁻¹, VASP's lay within 9 cm⁻¹ of it."}, "notes": ["Its magnetic state has less symmetry than its space group, as has any distortion that comes with it, which can split modes, and where it makes two kinds of one named point, the softer is listed.", "Wavevectors q are in the reciprocal axes of the conventional cell.", "Our tests of these vibrations against measurement had no crystal with a partly filled 4f shell in the core.", "The remaining notes are on the crystal's structure and ground state.", "Sm is calculated as trivalent, with its 4f electrons held in the core, so their moment and levels are left out. Its PAW file is pslibrary's, regenerated with an added f projector that was set by agreement with VASP.", "Sm's empty 4f level may really lie below the conduction band, and narrow the gap.", "r²SCAN can choose the wrong magnetic order, or give one to a crystal that really has none."], "caution": "The crystal's structure or ground state is in some doubt; see the notes after the results.", "structure": {"cell": {"a": 3.906, "c": 12.004}, "sites": [["Sm", "4e", 0, 0, 0.3504], ["Cu", "2a", 0, 0, 0], ["O", "4c", 0, 0.5, 0], ["O", "4d", 0, 0.5, 0.25]], "relaxed_in": "r²SCAN", "starting_structure": "a calculated one from the Materials Project"}, "values": {"conductivity_W_per_m_K": null}, "ground_state": {"method": "r²SCAN", "program": "our DFT code", "energy_above_hull_meV_per_atom": 0, "magnetic_order_without_4f_moments": "antiferromagnetic"}, "notes_on_the_results": {"notes": ["No conductivity was calculated, since the Boltzmann equation needs every phonon to be real.", "There are imaginary modes at 2 of the 5 wavevectors that were calculated. The lowest calculated mode is 55i cm⁻¹ at q = (1/2, 1/2, 0). It has 100% of its kinetic energy on O, and moves the atoms mostly perpendicular to c. O moves furthest. So the crystal would distort at 0 K, unless zero-point motion prevents it. Heat can make such a structure stable, which harmonic phonons can't show.", "The remaining notes are on the crystal's structure and ground state.", "Without a U, the gap in r²SCAN of a compound with moments on an open d shell can be several times too narrow."]}, "run_times": {"this_property": ["Our DFT code, r²SCAN single point, 36 runs (spin-polarised): from 23 s (14 atoms, 288 k-points) to 1.9 min (28 atoms, 144 k-points) on 16 vCPUs (AMD EPYC), summing to 44 min.", "Our DFT code, PBEsol+U single point, 6 runs (14 atoms, spin-polarised): from 9 s (36 k-points, light settings) to 57 s (256 k-points) on 4 vCPUs (AMD EPYC), summing to 2.3 min.", "Our DFT code, PBEsol+U search for the lowest filling of the orbitals, 2 runs (14 atoms, 3×3×3 k-mesh, spin-polarised, light settings): 10 to 11 s each on 4 vCPUs (AMD EPYC).", "Our DFT code, PBEsol+U relaxation (14 atoms, 120 k-points, spin-polarised, 7 steps): 42 s on 16 vCPUs (AMD EPYC).", "Our DFT code, PBEsol+U single point with band energies (14 atoms, 200 k-points, bands at 128 k-points, spin-polarised): 20 s on 16 vCPUs (AMD EPYC).", "Our DFT code, PBEsol+U single point with band energies, 2 runs (14 atoms, 200 k-points, spin-polarised): 49 s (bands at 34 k-points) and 50 s (bands at 27 k-points) on 4 vCPUs (AMD EPYC).", "Our DFT code, PBEsol+U DFPT permittivity and Born charges with their ground state (14 atoms, 200 k-points, 800-point k-mesh for the field's response in a reduced basis, spin-polarised): 5.2 min on 16 vCPUs (AMD EPYC).", "phonopy, phonon spectrum and thermal properties from given force constants (7 atoms): 2 s on 4 vCPUs (AMD EPYC).", "phonopy, phonon density of states from given force constants (7 atoms): 2 s on 4 vCPUs (AMD EPYC).", "Together these used 14 vCPU-hours."]}}